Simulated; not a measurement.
{"film": "amorphous In–Ga–Zn oxide (In:Ga:Zn = 1:3:2)", "defect": "one added H", "method": "Plane-wave PAW DFT in VASP 6.6.1, with the potentials In_d, Ga_d_GW, Zn, O and H, at 450 eV, in a periodic amorphous cell of about 72 metal atoms, made self-consistent at the one k-point (¼, ¼, ¼). Each run begins with a rough one in PBEsol, which in a charged cell gives a BRMIX warning, as it starts from neutral atoms. Every run is a single point at a structure that r²SCAN relaxed in our DFT code, in a cell that a learned potential had quenched. A defect's structure is a minimum from a search about one site. It needn't be the lowest there, nor its charge the stable one. The cell has one defect for about 100 O, and a uniform background cancels any charge. Its O are matched to the perfect film's by the least movement, which also names any vacant site, and a distance from the defect is from the nearest of that site and its H. The O K edge is the absorption of X-rays by one O's 1s electron, in the dipole approximation, as the mean of three polarisations. The cell is made self-consistent, without spin, with a whole 1s electron or half of one taken from that O and from the cell, in the meta-GGA r²SCAN or LAK. With that density held, the empty levels are found at four special k-points. A line's energy is its level, plus the cost in total energy of the whole hole in the same functional, plus one constant for each method, which puts crystalline ZnO's highest peak at 537.6 eV, the median of seven published spectra, which span 1.1 eV. Lines are Gaussians, 1 eV wide at half height, and there are no vibrations or excitations of a second electron. Everything is for 528 to 548 eV. The edge is where the cross-section first reaches 0.25 Mb, the mean energy is weighted by it, and a peak is a maximum that stands out by 3% of the highest. An initial-state shift is the depth of r²SCAN's 1s level with no hole, less the mean in the perfect cell. For that, the levels of the half of the atoms that lie furthest from the defect are aligned with the perfect cell's. The O is the hydroxyl's, or at a vacancy the one within 4 Å whose level the vacancy changes most, up or down. It's compared with the O at the same site of the perfect film. A film's spectrum would be the mean over all its O. The initial-state shifts aren't corrected for the charged defect's periodic images or background. In, Ga and Zn count as bonded to O within 2.65, 2.35 and 2.5 Å, and to H within 2.45, 2.2 and 2.25, and H to O within 1.3.", "film's_making": "The film is modelled by 8 cubic, periodic and stoichiometric cells of 168 atoms, with no surface and no hydrogen of their own. A learned potential cooled each from a melt, at 10 K/ps from 1,900 to 700 K, at no pressure. r²SCAN relaxed the cells to zero pressure, though a cube keeps a shear stress of about 1 GPa, and aged them: it put a vacancy (neutral, and +2) or a proton at each O, or a hydride beside each metal atom, relaxed, undid that and relaxed again, and kept any form that was over 0.04 eV lower with no O–O or metal–metal bond. A wider search can still find lower ones. A sputtered or ALD film isn't made so, and its structure may differ.", "known_errors": "At three sites in r²SCAN with a whole hole, a 3×3×3 mesh in place of the four k-points changed the cross-section by 1% on average, and moved the edge and peaks by at most 0.1 eV, though a faint peak can come or go. No larger cell was tried, and no second code has repeated a spectrum.", "lab_check": "Six measured peaks of crystalline β-Ga₂O₃, In₂O₃ and Mg(OH)₂ were compared with our nearest ones. On the scale that we had fixed beforehand, from the highest peaks of ZnO and MgO, r²SCAN's with a whole hole were 1.0 eV off on average, or 30% of the peaks' spacing, which misses our bar of 15%. That matched different peaks of MgO, so after seeing the spectra we set the scale here on ZnO alone. On it the miss is 0.5 eV (15%) with a whole hole in either functional, which is no fresh test. Half a hole does as well on the oxides, but gives no separate first peak in the hydroxide. The heights weren't checked, and we found no measured spectrum of a film like these or of a defect.", "series": "O K edges: added H atoms in amorphous In–Ga–Zn oxide (In:Ga:Zn = 1:3:2)", "cell": {"name": "cell 4, site 157", "atoms_with_no_defect": "In12 Ga36 Zn24 O96", "side_Å": 12.92, "film's_density_g/cm³": 5.48}, "charge": "+1", "hydrogen_is": "a hydroxyl", "atoms_within_4_Å_of_the_defect_or_described_below,_by_their_numbers_in_this_cell,_xyz_in_Å": "H 168: 0.00 0.00 0.00; O 99: 0.23 0.83 -0.44; Ga 34: 1.36 0.29 -1.86; Zn 63: -0.16 2.13 1.16; O 157: 2.38 -0.94 -0.91; O 81: -0.30 0.89 2.69; O 82: -2.37 -0.80 1.46; O 115: 1.89 -0.93 2.00; O 103: -2.40 -1.30 -1.38; O 165: 0.25 -0.69 -3.00; Ga 45: 3.17 -0.51 0.75; Zn 51: -2.10 2.14 -1.41; O 119: 0.58 -3.28 -0.11; O 76: -1.56 2.96 0.17; Zn 57: 0.88 -2.72 1.80; Ga 27: -1.60 -0.62 -2.92; Ga 29: -3.46 -0.58 -0.02; Ga 13: 1.99 -2.76 -1.15; Ga 47: -2.09 0.44 2.92; Ga 21: 1.35 0.28 3.36; O 118: -2.05 1.15 -3.05; O 75: -3.69 1.13 -0.57; O 111: 2.37 1.52 -2.76", "O": "atom 99", "is": "a hydroxyl's O", "neighbours_(and_how_many_O_each_metal_has)": "Ga at 1.89 Å (4 O), Zn at 2.10 Å (4 O); H at 0.970 Å", "from_the_defect_Å": 0.97, "in_the_perfect_film": "Ga at 1.80 Å (4 O), Zn at 1.96 Å (4 O), Zn at 2.00 Å (4 O)", "moved_from_there_Å": 0.4, "initial-state_shift_in_r²SCAN_eV": 1.07, "of_which_the_change_from_the_perfect_film_eV": 1.54, "absorption_in_the_perfect_film": {"cross-section_in_Mb_at_every_0.5_eV_from_528_eV": {"r²SCAN, whole hole": "0.00 0.00 0.00 0.00 0.00 0.01 0.04 0.10 0.23 0.42 0.66 0.83 0.84 0.88 1.06 1.13 1.08 1.05 0.95 0.73 0.50 0.41 0.44 0.45 0.41 0.42 0.45 0.49 0.52 0.49 0.39 0.32 0.33 0.37 0.37 0.36 0.33 0.35 0.40 0.44 0.44", "r²SCAN, half a hole": "0.00 0.00 0.00 0.00 0.00 0.02 0.05 0.12 0.22 0.36 0.52 0.60 0.64 0.82 1.06 1.15 1.27 1.41 1.29 0.94 0.66 0.60 0.63 0.60 0.54 0.52 0.58 0.66 0.67 0.59 0.46 0.41 0.43 0.44 0.42 0.37 0.36 0.40 0.47 0.50 0.47", "LAK, whole hole": "0.00 0.00 0.00 0.00 0.00 0.01 0.05 0.12 0.26 0.45 0.68 0.84 0.85 0.91 1.09 1.13 1.06 1.00 0.86 0.64 0.45 0.38 0.42 0.44 0.40 0.40 0.42 0.46 0.49 0.47 0.39 0.32 0.34 0.36 0.36 0.35 0.33 0.35 0.39 0.43 0.43"}, "peaks_in_eV_(and_Mb)": {"r²SCAN, whole hole": "535.4 (1.14), 539.3 (0.45), 542.0 (0.52), 544.9 (0.37)", "r²SCAN, half a hole": "536.5 (1.41), 541.8 (0.68)", "LAK, whole hole": "535.3 (1.14), 539.4 (0.44), 542.1 (0.49), 544.7 (0.37)"}, "edge_eV": {"r²SCAN, whole hole": 532.06, "r²SCAN, half a hole": 532.11, "LAK, whole hole": 531.98}, "mean_energy_eV": {"r²SCAN, whole hole": 538.57, "r²SCAN, half a hole": 538.92, "LAK, whole hole": 538.49}}, "absorption_with_the_defect": {"cross-section_in_Mb_at_every_0.5_eV_from_528_eV": {"r²SCAN, whole hole": "0.00 0.00 0.00 0.00 0.00 0.00 0.00 0.00 0.00 0.02 0.10 0.21 0.35 0.68 1.35 1.87 1.66 1.23 1.05 0.99 0.84 0.77 0.73 0.61 0.51 0.43 0.41 0.44 0.48 0.48 0.46 0.43 0.43 0.45 0.43 0.41 0.43 0.44 0.43 0.41 0.37", "r²SCAN, half a hole": "0.00 0.00 0.00 0.00 0.00 0.00 0.00 0.00 0.00 0.01 0.04 0.10 0.20 0.32 0.51 0.72 1.00 1.36 1.61 1.52 1.29 1.18 1.02 0.86 0.71 0.61 0.58 0.62 0.65 0.63 0.58 0.55 0.53 0.53 0.51 0.52 0.52 0.51 0.51 0.46 0.43", "LAK, whole hole": "0.00 0.00 0.00 0.00 0.00 0.00 0.00 0.00 0.00 0.03 0.15 0.26 0.40 0.80 1.50 1.84 1.48 1.07 0.95 0.92 0.82 0.76 0.72 0.61 0.51 0.42 0.40 0.43 0.48 0.47 0.44 0.41 0.40 0.42 0.43 0.41 0.43 0.44 0.42 0.40 0.36"}, "peaks_in_eV_(and_Mb)": {"r²SCAN, whole hole": "535.6 (1.89), 542.3 (0.49)", "r²SCAN, half a hole": "537.1 (1.63), 542.1 (0.65)", "LAK, whole hole": "535.4 (1.84), 542.2 (0.49)"}, "edge_eV": {"r²SCAN, whole hole": 533.68, "r²SCAN, half a hole": 534.23, "LAK, whole hole": 533.42}, "mean_energy_eV": {"r²SCAN, whole hole": 539.19, "r²SCAN, half a hole": 540.03, "LAK, whole hole": 539.11}}, "change_from_the_perfect_film_eV": {"edge": {"r²SCAN, whole hole": 1.63, "r²SCAN, half a hole": 2.12, "LAK, whole hole": 1.44}, "mean energy": {"r²SCAN, whole hole": 0.63, "r²SCAN, half a hole": 1.11, "LAK, whole hole": 0.62}}, "run_times": ["r²SCAN ground state, with core levels and field gradients, in VASP, 2 runs (168 to 169 atoms): 605 to 820 s each on 16 vCPUs (AMD EPYC, Intel Xeon).", "r²SCAN single point with a core hole, and its absorption at that density, in VASP, 2 runs (168 to 169 atoms): 2,190 to 2,470 s each on 16 vCPUs (AMD EPYC).", "r²SCAN single point with half a core hole, and its absorption at that density, in VASP, 2 runs (168 to 169 atoms): 2,331 to 2,800 s each on 16 vCPUs (AMD EPYC, Intel Xeon).", "LAK single point with a core hole, and its absorption at that density, in VASP, 2 runs (168 to 169 atoms): 1,783 to 2,465 s each on 16 vCPUs (AMD EPYC, Intel Xeon).", "LAK ground state, with core levels and field gradients, in VASP, 2 runs (168 to 169 atoms): 602 to 696 s each on 16 vCPUs (AMD EPYC, Intel Xeon)."]}